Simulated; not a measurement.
{"formula": "Eu(TeO3)Cl", "space_group": "Pnma", "property": "Mössbauer parameters", "of": {"nucleus": "151Eu"}, "method": {"name": "r²SCAN", "program": "dft", "known_error": "In our tests its isomer shifts missed 26 measured ones by 1.3 mm/s on average, of a range of 14."}, "notes": ["The parameters are for atoms at rest. Velocities are for the γ ray of 21.54 keV. The coupling is eQVzz, for the ground level's tabulated quadrupole moment Q of +903 mb (Stone, IAEA, INDC(NDS)-0833, 2021).", "The isomer shift is against EuF₃, from the density at the nucleus by a straight line that is fitted to the measured shifts of 26 sites. It spreads the shifts of Eu(II) about half as widely again as they are measured. For Eu(III) it has held only in oxides and a fluoride. Beside Cl and Br, r²SCAN left that ion partly divalent, and its shift 4 mm/s too low. We haven't compared this nucleus's calculated couplings with measured ones.", "Spin–orbit coupling is left out, which can move the gradients at and beside Eu and Te. In our tests it moved some heavy elements' by next to nothing, and Bi's in Bi₂Se₃ by over half.", "The gradients are those of the magnetic state, whose order, uneven filling of the orbitals or slight distortion can give a site a gradient or an asymmetry that the structure's symmetry forbids.", "The line was fitted to shifts from −13.6 to +0.8 mm/s, so one outside that range may be further off.", "The remaining notes are on the crystal's structure and ground state.", "r²SCAN puts Eu's filled 4f levels too high, which narrows the gap of a compound of divalent Eu or closes it, and its volume can be 5% too small. It also binds trivalent Eu too weakly, by about 0.6 eV for each Eu atom beyond its usual error, in our test against measurement.", "Beside the open 4f shell of trivalent Ce, Eu or Yb, the gap in r²SCAN usually opens at the 4f levels, and was 4 to 8 times too narrow in our tests on five oxides.", "r²SCAN can choose the wrong magnetic order, or give one to a crystal that really has none."], "caution": "The crystal's structure or ground state is in some doubt; see the notes after the results.", "structure": {"cell": {"a": 7.424, "b": 7.143, "c": 9.216}, "sites": [["Eu", "4c", 0.0992, 0.25, 0.0389], ["Te", "4c", 0.1873, 0.25, 0.6316], ["Cl", "4c", 0.4414, 0.25, 0.184], ["O", "4c", 0.2451, 0.25, 0.8272], ["O", "8d", 0.1463, 0.5688, 0.0679]], "relaxed_in": "r²SCAN", "starting_structure": "a guess, made by putting other elements into another crystal's structure, and relaxing or resizing it with learned potentials"}, "values": {"sites": {"Eu": {"isomer_shift_mm_per_s": 1.4, "quadrupole_coupling_mm_per_s": null}}}, "ground_state": {"method": "r²SCAN", "program": "dft", "energy_above_hull_meV_per_atom": 0, "magnetic_order": "ferromagnetic", "kind_of_order_is_decided_in_this_method": false}, "notes_on_the_results": {"notes": ["At Eu the calculation gives a quadrupole coupling eQVzz of −18.19 mm/s, from Vzz = −14.5 along b (towards a neighbouring O) and η = 0.22, with Vzz in 10²¹ V/m².", "No quadrupole coupling is given as a value, since the f shell isn't half full, and this calculation can't be relied on for which of its orbitals are filled.", "No hyperfine field is given, since in our tests at Eu and Gd its contact part was 3 to 8 times the whole measured field.", "The remaining notes are on the crystal's structure and ground state.", "Its Eu has a moment of about 6 μB, which marks it as trivalent, or nearly so. The real trivalent ion has no moment in its ground state, since its orbital moment, which is left out here, cancels its spin. r²SCAN also puts its one empty majority-spin 4f level at or just above the Fermi level, which closes any real gap or makes it far too narrow.", "The magnetic order is undecided, since an order that lay near or below parallel spins in rougher runs has no final run on this structure.", "A distortion to a lower symmetry strains the crystal by up to 0.5% and shifts atoms by up to 0.04 Å, which is averaged out in the structure that is given."]}, "run_times": {"this_property": ["r²SCAN single point with electric field gradients (48 atoms, 50 k-points, spin-polarised): 8.8 min on 16 vCPUs (Intel Xeon)."]}}